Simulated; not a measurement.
{"conductor": "Mo (bcc)", "boundary": "Σ13 (431)[-111] symmetric tilt boundary", "disorientation_deg": 27.8, "guest": "Si", "series": ["The resistance that guests add to the Σ13 (431)[-111] symmetric tilt boundary of Mo (bcc)", "The resistance that Si adds to conductors' grain boundaries"], "method": "Landauer transmission at zero bias between two semi-infinite perfect crystals, from plane-wave PAW DFT in our DFT code, in r²SCAN, PBEsol and LAK (the meta-GGA of Lebeda, Aschebrock and Kümmel), all on one structure. The junction's potential comes from a slab of 78 atoms, with about 15 Å or more of each crystal, k-points that span 38 Å or more, a Gaussian smearing of 0.1 eV and no search for lower electronic states. Each crystal's potential comes from a bulk run of its own. The plane waves fade out smoothly around 450 eV in r²SCAN, 300 eV in PBEsol and 570 eV in LAK. The conductance per area, G, is averaged over the electrons' energies at 300 K, with the atoms at rest, and is summed over 1,015 inequivalent k-points in r²SCAN, which the program refined. With G₁ and G₂ the perfect crystals' ballistic conductances, the specific resistance is 1/G − (1/G₁ + 1/G₂)/2, a formula that takes the arriving electrons' directions to be randomised. 1 fΩ m² is 10⁻¹⁵ Ω m². Those sizes and methods are of the cell with 3.95 guests per nm². The clean boundary has the same cutoffs, in its own repeat.", "structure_found_by": "The clean boundary is flat, ordered and at 0 K. 2,399 trials on interatomic potentials, ranked by the learned potential PET-MAD, proposed its forms. r²SCAN relaxed the best in a periodic bicrystal, whose boundaries are about 13 Å apart, and this is the lowest that ended soundly, or the simplest that ties with it. It was then set between two perfect crystals at r²SCAN's lattice, which were held at the offset of that bicrystal's grains, and r²SCAN relaxed the 19 Å between them again, in a slab with about 7 Å or more of each. At 0.99 guests per nm², a learned potential proposed the guest's sites, r²SCAN relaxed 6 of them, and the lowest sound one was taken. Each denser cell starts from that site in a smaller repeat, with no new search, so it needn't be the lowest form at its coverage, and whether it would form wasn't calculated. Every cell was relaxed as a bicrystal with guests at one of its two boundaries, whose grains could part and slide, and then between perfect crystals as the clean one was. The guests are an ordered array, and not a random one. The dilute guest had no moment over 0.1 μB, so no cell has spin.", "tests": "On 15 ordered grain boundaries in 11 conductors, 25 Å of each crystal in the slab changed the resistance by at most 0.5%. Relaxing a region about 10 Å thicker around each of those boundaries changed its resistance by at most 2%. As a second code, SIESTA with TBtrans repeated 200 of our smaller ordered boundaries in PBEsol, on the same structures and by the same formula. Of those, 95 had a guest, and 183 were drawn at random. It gave no result on 2 more. Our DFT code's whole resistance differed from SIESTA's by a median 1.3%, and by at most 20%. In seven null tests, in which the guest was the host's own atom in a shaken supercell, the resistance came within 1.5% of the clean boundary's, and our margin for a real change is twice that. Without the refined run, what the guests add in the main method moved by a median 0.2% of the clean boundary's resistance, and by at most 3%, in 51 cells of 19 cases. A null test at copper's coherent twin was then 3.6% off, so without that run the margin is 7% at a boundary that reflects under a tenth.", "lab_check": "We found no usable measurement of what a known amount of an impurity adds to a boundary's resistance. On elemental metals' clean boundaries this method missed its lab check, as in earlier studies, since real polycrystals resisted up to several times as much.", "the_dilute_site": {"about": "In r²SCAN, PBEsol and RPBE, on r²SCAN's structures, scaled to each method's lattice, at a fixed length and at 0 K. A negative energy favours the boundary over the guest's lowest site in the bulk. In 20 tests, twice the area moved such an energy by about 0.04 eV on average (3 to 6% of the mean size), and by 0.2 eV at most. The lab check above isn't of these energies.", "sort": "in place of Mo", "distance_from_the_boundary's_plane_A": 0.67, "segregation_energy_eV": {"r²SCAN": -0.77, "PBEsol": -0.7, "RPBE": -0.7}}, "by_coverage": [{"guests_per_nm2": 0.99, "guests'_spacing_along_their_rows_and_between_those_A": [10.3, 9.8], "doubts": ["Some of these results are doubtful; see the notes after them."], "results": {"r²SCAN": {"specific_resistance_fOhm_m2": 0.888, "conductance_per_fOhm_m2": 0.5777, "perfect_crystal's_ballistic_conductance_per_fOhm_m2": 1.19, "percent_of_channels_reflected": 51.3, "program's_estimate_of_the_k_sum's_error_in_the_conductance_percent": 0.8}, "PBEsol": {"specific_resistance_fOhm_m2": 0.847, "conductance_per_fOhm_m2": 0.6022, "perfect_crystal's_ballistic_conductance_per_fOhm_m2": 1.23, "percent_of_channels_reflected": 51.0, "program's_estimate_of_the_k_sum's_error_in_the_conductance_percent": 0.8}, "LAK": {"specific_resistance_fOhm_m2": 0.944, "conductance_per_fOhm_m2": 0.5492, "perfect_crystal's_ballistic_conductance_per_fOhm_m2": 1.14, "percent_of_channels_reflected": 51.8, "program's_estimate_of_the_k_sum's_error_in_the_conductance_percent": 0.7}}, "clean_boundary's_specific_resistance_fOhm_m2": {"r²SCAN": 0.811, "PBEsol": 0.77, "LAK": 0.863}, "added_resistance_fOhm_m2": {"r²SCAN": 0.077, "PBEsol": 0.076, "LAK": 0.081}, "added_as_percent_of_the_clean": {"r²SCAN": 9, "PBEsol": 10, "LAK": 9}, "agreement": "All 3 methods with a value have it raise the resistance, by 9% to 10%.", "in_r²SCAN": {"guest's_neighbours_within_1.25_times_its_shortest_bonds_A": {"Mo": [2.47, 2.5, 2.62, 2.67, 2.72, 2.72, 2.83, 2.88, 2.9, 3.03]}, "widening_over_the_clean_boundary_A": -0.05, "grains'_slide_from_the_start_A": 0.04, "largest_change_in_a_distance_under_3.5_A_from_the_start_A": 0.02, "guest's_Bader_charge_e": -0.65}, "notes_on_the_results": {"doubts": ["In r²SCAN and PBEsol and LAK this cell or the clean one lacks the second, refined self-consistent run, so their difference is less sure.", "In the transmission's longer slab r²SCAN leaves a force of 0.11 eV/Å on a relaxed atom."]}}, {"guests_per_nm2": 3.95, "guests'_spacing_along_their_rows_and_between_those_A": [2.7, 9.3], "doubts": ["Some of these results are doubtful; see the notes after them."], "results": {"r²SCAN": {"specific_resistance_fOhm_m2": 1.08, "conductance_per_fOhm_m2": 0.5204, "perfect_crystal's_ballistic_conductance_per_fOhm_m2": 1.18, "percent_of_channels_reflected": 56.0, "program's_estimate_of_the_k_sum's_error_in_the_conductance_percent": 0.8}, "PBEsol": {"specific_resistance_fOhm_m2": 1.02, "conductance_per_fOhm_m2": 0.5457, "perfect_crystal's_ballistic_conductance_per_fOhm_m2": 1.22, "percent_of_channels_reflected": 55.4, "program's_estimate_of_the_k_sum's_error_in_the_conductance_percent": 0.7}, "LAK": {"specific_resistance_fOhm_m2": 1.16, "conductance_per_fOhm_m2": 0.4915, "perfect_crystal's_ballistic_conductance_per_fOhm_m2": 1.14, "percent_of_channels_reflected": 56.8, "program's_estimate_of_the_k_sum's_error_in_the_conductance_percent": 0.8}}, "clean_boundary's_specific_resistance_fOhm_m2": {"r²SCAN": 0.811, "PBEsol": 0.77, "LAK": 0.863}, "added_resistance_fOhm_m2": {"r²SCAN": 0.265, "PBEsol": 0.245, "LAK": 0.293}, "added_as_percent_of_the_clean": {"r²SCAN": 33, "PBEsol": 32, "LAK": 34}, "agreement": "All 3 methods with a value have it raise the resistance, by 32% to 34%.", "in_r²SCAN": {"guest's_neighbours_within_1.25_times_its_shortest_bonds_A": {"Mo": [2.43, 2.46, 2.58, 2.66, 2.66, 2.7, 2.85, 3.01], "Si": [2.73, 2.73]}, "widening_over_the_clean_boundary_A": -0.17, "grains'_slide_from_the_start_A": 0.34, "largest_change_in_a_distance_under_3.5_A_from_the_start_A": 0.33, "guest's_Bader_charge_e": -0.53}, "notes_on_the_results": {"doubts": ["In r²SCAN and PBEsol and LAK this cell or the clean one lacks the second, refined self-consistent run, so their difference is less sure.", "In the transmission's longer slab r²SCAN leaves a force of 0.12 eV/Å on a relaxed atom."]}}], "the_boundary": {"about": "In r²SCAN, for the clean boundary in the periodic bicrystal. A bond joins atoms within 3.8 Å. An atom is disturbed if its neighbours lie, as a root mean square, over a tenth of the shortest bond from their places in either grain.", "lattice_constants_A": [3.151, 3.151, 3.151], "energy_J_m2": 1.931, "excess_volume_A3_per_A2": 0.25, "repeat's_area_A2": 25.3, "the_boundary's_plane_is": "a glide plane", "disturbed_atoms_per_nm2": 31.6, "net_bonds_missing_per_nm2": 7.9, "shortest_distances_A": {"bicrystal": {"Mo–Mo": 2.49}, "bulk": {"Mo–Mo": 2.73}}}, "structure_at_3.95_guests_per_nm2": {"guest's_place_among_the_atoms_between_counted_from_0": 14, "repeat_in_the_plane_A": [[2.7287, 0.0, 0.0], [0.9096, 9.2756, 0.0]], "lower_crystal": {"fills_the_heights_below_A": 3.218, "vectors_A": [[2.7287, 0.0, 0.0], [0.9096, 9.2756, 0.0], [-0.9096, 2.4973, 0.6179]], "atoms_A": [["Mo", 1.576, 8.212, 6.616]]}, "atoms_between_A": [["Mo", 1.58, 4.998, 3.524], ["Mo", 3.384, 7.499, 4.141], ["Mo", 1.563, 0.717, 4.759], ["Mo", 0.658, 3.206, 5.384], ["Mo", 2.475, 5.711, 5.983], ["Mo", 1.559, 8.23, 6.622], ["Mo", 2.493, 1.439, 7.257], ["Mo", 1.572, 3.931, 7.838], ["Mo", 0.649, 6.441, 8.418], ["Mo", 2.462, 8.942, 9.13], ["Mo", 0.673, 2.12, 9.719], ["Mo", 2.482, 4.672, 10.267], ["Mo", 1.486, 7.068, 10.808], ["Mo", 2.477, 0.33, 11.757], ["Si", 2.077, 2.874, 11.895], ["Mo", 2.338, 7.383, 13.119], ["Mo", 0.513, 4.809, 13.293], ["Mo", 1.292, 2.201, 14.09], ["Mo", 3.188, 9.081, 14.783], ["Mo", 1.402, 6.504, 15.384], ["Mo", 2.274, 4.042, 15.877], ["Mo", 0.44, 1.565, 16.584], ["Mo", 2.277, 8.323, 17.217], ["Mo", 3.195, 5.807, 17.806], ["Mo", 1.346, 3.331, 18.404], ["Mo", 2.264, 0.833, 19.054], ["Mo", 1.357, 7.603, 19.667], ["Mo", 2.27, 5.107, 20.281], ["Mo", 0.442, 2.619, 20.89], ["Mo", 1.368, 0.123, 21.514]], "upper_crystal": {"fills_the_heights_above_A": 21.822, "vectors_A": [[-2.7287, 0.0, 0.0], [-0.9096, -9.2756, 0.0], [0.9096, -2.4973, 0.6179]], "atoms_A": [["Mo", 1.36, 3.336, 18.424]]}}, "run_times": ["r²SCAN relaxation between two leads, in our DFT code (52 atoms): 11 s on one H200.", "r²SCAN relaxation of a bicrystal and its third vector, in our DFT code, 2 runs (160 atoms): 113 to 419 s each on 32 vCPUs (AMD EPYC 9755, Intel Xeon).", "r²SCAN relaxation between two leads, in our DFT code, 2 runs (52 to 208 atoms): 66 to 1,091 s each on 32 vCPUs (AMD EPYC, AMD EPYC 9755).", "r²SCAN transmission in our DFT code, 2 runs (78 to 312 atoms): 90 to 537 s each on one H100.", "PBEsol transmission in our DFT code, 2 runs (78 to 312 atoms): 73 to 458 s each on one H100.", "LAK transmission in our DFT code, 2 runs (78 to 312 atoms): 107 to 1,016 s each on one H100.", "r²SCAN transmission in our DFT code (78 atoms): 1,476 s on 32 vCPUs (AMD EPYC 9755).", "PBEsol transmission in our DFT code (78 atoms): 988 s on 32 vCPUs (AMD EPYC 9755).", "LAK transmission in our DFT code (78 atoms): 1,971 s on 32 vCPUs (AMD EPYC 9755).", "r²SCAN relaxation of a bicrystal and its third vector, in our DFT code, 2 runs (40 atoms): 51 to 98 s each on 16 vCPUs (AMD EPYC, Intel Xeon)."]}